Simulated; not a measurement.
{"conductor": "Mo (bcc)", "boundary": "Σ89 (13 3 0)[001] symmetric tilt boundary", "disorientation_deg": 26.0, "series": ["The resistance of grain boundaries in Mo (bcc): symmetric tilt about [001]", "The resistance of the Σ89 (13 3 0)[001] symmetric tilt boundary in cubic conductors"], "method": "Landauer transmission at zero bias between two semi-infinite perfect crystals, from plane-wave PAW DFT in our DFT code, in r²SCAN, PBEsol and LAK (the meta-GGA of Lebeda, Aschebrock and Kümmel), all on one structure. The junction's potential comes from a slab of 227 atoms, with about 15 Å or more of each crystal, k-points that span 38 Å or more, a Gaussian smearing of 0.1 eV and no search for lower electronic states. Each crystal's potential comes from a bulk run of its own. The plane waves fade out smoothly around 450 eV in r²SCAN, 300 eV in PBEsol and 570 eV in LAK. The conductance per area, G, is averaged over the electrons' energies at 300 K, with the atoms at rest, and is summed over 454 inequivalent k-points in r²SCAN, which the program refined. With G₁ and G₂ the perfect crystals' ballistic conductances, the specific resistance is 1/G − (1/G₁ + 1/G₂)/2, a formula that takes the arriving electrons' directions to be randomised. 1 fΩ m² is 10⁻¹⁵ Ω m². In r²SCAN, PBEsol and LAK we left out the program's second self-consistent run, at 300 K and on refined k-points.", "structure_found_by": "The clean boundary is flat, ordered and at 0 K. 1,168 trials on interatomic potentials, ranked by the learned potential PET-MAD, proposed its forms. r²SCAN relaxed the best in a periodic bicrystal, whose boundaries are about 17 Å apart, and this is the lowest that ended soundly, or the simplest that ties with it. It was then set between two perfect crystals at r²SCAN's lattice, which were held at the offset of that bicrystal's grains, and r²SCAN relaxed the 24 Å between them again, in a slab with about 7 Å or more of each.", "tests": "On 15 ordered grain boundaries in 11 conductors, 25 Å of each crystal in the slab changed the resistance by at most 0.5%. Relaxing a region about 10 Å thicker around each of those boundaries changed its resistance by at most 2%. As a second code, SIESTA with TBtrans repeated 200 of our smaller ordered boundaries in PBEsol, on the same structures and by the same formula. Of those, 95 had a guest, and 183 were drawn at random. It gave no result on 2 more. Our DFT code's whole resistance differed from SIESTA's by a median 1.3%, and by at most 20%.", "lab_check": "This method missed its lab check. As a share of what measured polycrystals show for each boundary crossed, which is itself uncertain by up to twofold, the median resistance of clean coincidence boundaries was about 90% in Al, 20% in Cu and 20% in Ni. Against less certain measurements it was about 50% in Au and 80% in Mo. Aluminium's coherent twin resisted 9 times as much as in its one measurement, in each of two programs. Earlier studies by this method missed too, as real boundaries in bulk metals resisted more than the calculated ones.", "results": {"r²SCAN": {"specific_resistance_fOhm_m2": 0.739, "conductance_per_fOhm_m2": 0.6453, "perfect_crystal's_ballistic_conductance_per_fOhm_m2": 1.23, "percent_of_channels_reflected": 47.7, "program's_estimate_of_the_k_sum's_error_in_the_conductance_percent": 0.9}, "PBEsol": {"specific_resistance_fOhm_m2": 0.706, "conductance_per_fOhm_m2": 0.67, "perfect_crystal's_ballistic_conductance_per_fOhm_m2": 1.27, "percent_of_channels_reflected": 47.3, "program's_estimate_of_the_k_sum's_error_in_the_conductance_percent": 0.9}, "LAK": {"specific_resistance_fOhm_m2": 0.78, "conductance_per_fOhm_m2": 0.618, "perfect_crystal's_ballistic_conductance_per_fOhm_m2": 1.19, "percent_of_channels_reflected": 48.2, "program's_estimate_of_the_k_sum's_error_in_the_conductance_percent": 0.9}}, "range_across_methods_as_percent_of_their_mean": 10.0, "resistivity_that_one_such_boundary_across_a_line_every_10_nm_would_add_uOhm_cm": {"r²SCAN": 7.39, "PBEsol": 7.06, "LAK": 7.8}, "copper_calculated_likewise": {"boundary": "Σ5 (210)[001] symmetric tilt boundary", "specific_resistance_fOhm_m2": {"r²SCAN": 0.142, "PBEsol": 0.14, "LAK": 0.146}, "this_boundary's_over_that": {"r²SCAN": 5.2, "PBEsol": 5.0, "LAK": 5.3}}, "the_boundary": {"about": "In r²SCAN, for the clean boundary in the periodic bicrystal. A bond joins atoms within 3.8 Å. An atom is disturbed if its neighbours lie, as a root mean square, over a tenth of the shortest bond from their places in either grain.", "lattice_constants_A": [3.151, 3.151, 3.151], "energy_J_m2": 2.108, "excess_volume_A3_per_A2": 0.23, "repeat's_area_A2": 66.2, "the_boundary's_plane_is": "no mirror or glide plane", "disturbed_atoms_per_nm2": 30.2, "net_bonds_missing_per_nm2": 13.6, "shortest_distances_A": {"bicrystal": {"Mo–Mo": 2.51}, "bulk": {"Mo–Mo": 2.73}}}, "its_electrons": {"method": "r²SCAN", "percent_reflected_at_0.15_eV_below_the_Fermi_level_at_it_and_0.15_eV_above": [48, 48, 47], "least_and_most_Bader_charge_e": {"between_the_crystals": {"Mo": [-0.11, 0.1]}, "in_the_lower_crystal": {"Mo": 0.0}}}, "structure": {"repeat_in_the_plane_A": [[3.1508, 0.0, 0.0], [1.5754, 21.0183, 0.0]], "lower_crystal": {"fills_the_heights_below_A": 5.65, "vectors_A": [[3.1508, 0.0, 0.0], [1.5754, 21.0183, 0.0], [-1.5754, -8.0295, 0.2362]], "atoms_A": [["Mo", 2.363, 13.695, 8.838]]}, "atoms_between_A": [["Mo", 2.363, 12.977, 5.759], ["Mo", 0.788, 4.961, 6.013], ["Mo", 3.938, 17.944, 6.228], ["Mo", 2.363, 9.906, 6.478], ["Mo", 0.788, 1.895, 6.72], ["Mo", 3.938, 14.863, 6.934], ["Mo", 2.363, 6.843, 7.203], ["Mo", 2.363, 19.841, 7.411], ["Mo", 3.938, 11.788, 7.65], ["Mo", 2.363, 3.784, 7.908], ["Mo", 2.363, 16.762, 8.103], ["Mo", 0.788, 8.724, 8.385], ["Mo", 2.363, 0.72, 8.604], ["Mo", 2.363, 13.68, 8.811], ["Mo", 0.788, 5.672, 9.11], ["Mo", 3.938, 18.661, 9.279], ["Mo", 2.363, 10.607, 9.548], ["Mo", 0.788, 2.615, 9.808], ["Mo", 3.938, 15.577, 9.981], ["Mo", 2.363, 7.556, 10.304], ["Mo", 2.363, 20.565, 10.475], ["Mo", 3.938, 12.499, 10.703], ["Mo", 2.363, 4.499, 11.004], ["Mo", 2.363, 17.475, 11.143], ["Mo", 0.788, 9.435, 11.484], ["Mo", 2.363, 1.444, 11.689], ["Mo", 2.363, 14.397, 11.86], ["Mo", 0.788, 6.383, 12.209], ["Mo", 3.938, 19.376, 12.321], ["Mo", 2.363, 11.305, 12.589], ["Mo", 0.788, 3.32, 12.92], ["Mo", 3.938, 16.292, 13.033], ["Mo", 2.363, 8.269, 13.429], ["Mo", 0.788, 0.256, 13.55], ["Mo", 3.938, 13.216, 13.715], ["Mo", 2.363, 5.187, 14.066], ["Mo", 2.363, 18.16, 14.15], ["Mo", 0.788, 10.119, 14.591], ["Mo", 2.363, 2.131, 14.816], ["Mo", 2.363, 15.125, 14.904], ["Mo", 0.788, 7.109, 15.269], ["Mo", 3.938, 20.078, 15.315], ["Mo", 2.363, 12.031, 15.513], ["Mo", 0.788, 3.937, 16.058], ["Mo", 3.938, 16.921, 16.133], ["Mo", 0.788, 0.941, 16.676], ["Mo", 3.938, 13.999, 16.714], ["Mo", 2.363, 9.048, 16.733], ["Mo", 2.363, 5.796, 16.994], ["Mo", 2.363, 18.772, 17.024], ["Mo", 2.363, 12.335, 18.039], ["Mo", 2.363, 2.726, 18.209], ["Mo", 3.938, 20.587, 18.291], ["Mo", 2.363, 15.595, 18.286], ["Mo", 0.788, 7.505, 18.324], ["Mo", 0.788, 10.471, 18.908], ["Mo", 2.363, 18.659, 19.518], ["Mo", 2.363, 5.585, 19.573], ["Mo", 3.938, 13.696, 19.739], ["Mo", 0.788, 0.838, 19.916], ["Mo", 2.363, 8.697, 20.15], ["Mo", 3.938, 16.724, 20.373], ["Mo", 0.788, 3.756, 20.57], ["Mo", 2.363, 11.767, 20.912], ["Mo", 3.938, 19.885, 21.234], ["Mo", 0.788, 6.83, 21.376], ["Mo", 2.363, 14.87, 21.549], ["Mo", 2.363, 1.935, 21.787], ["Mo", 0.788, 9.902, 22.036], ["Mo", 2.363, 17.931, 22.371], ["Mo", 2.363, 4.955, 22.552], ["Mo", 3.938, 12.981, 22.762], ["Mo", 0.788, 0.039, 23.015], ["Mo", 2.363, 8.029, 23.236], ["Mo", 3.938, 16.055, 23.465], ["Mo", 0.788, 3.092, 23.69], ["Mo", 2.363, 11.094, 23.946], ["Mo", 3.938, 19.138, 24.217], ["Mo", 0.788, 6.148, 24.424], ["Mo", 2.363, 14.169, 24.644], ["Mo", 2.363, 1.201, 24.891], ["Mo", 0.788, 9.212, 25.125], ["Mo", 2.363, 17.234, 25.385], ["Mo", 2.363, 4.258, 25.602], ["Mo", 3.938, 12.278, 25.833], ["Mo", 2.363, 20.318, 26.083], ["Mo", 2.363, 7.323, 26.314], ["Mo", 3.938, 15.344, 26.547], ["Mo", 0.788, 2.37, 26.783], ["Mo", 2.363, 10.391, 27.021], ["Mo", 3.938, 18.419, 27.266], ["Mo", 0.788, 5.434, 27.495], ["Mo", 2.363, 13.458, 27.725], ["Mo", 2.363, 0.474, 27.966], ["Mo", 0.788, 8.502, 28.2], ["Mo", 2.363, 16.53, 28.441], ["Mo", 2.363, 3.543, 28.676], ["Mo", 3.938, 11.574, 28.912], ["Mo", 2.363, 19.603, 29.149]], "upper_crystal": {"fills_the_heights_above_A": 29.265, "vectors_A": [[-3.1508, 0.0, 0.0], [-1.5754, -21.0183, 0.0], [1.5754, 8.0295, 0.2362]], "atoms_A": [["Mo", 2.363, 7.324, 26.313]]}}, "run_times": ["r²SCAN relaxation between two leads, in our DFT code (159 atoms): 29 s on one H100.", "r²SCAN transmission in our DFT code (227 atoms): 396 s on one H100.", "PBEsol transmission in our DFT code (227 atoms): 470 s on one H100.", "LAK transmission in our DFT code (227 atoms): 474 s on one H100."]}